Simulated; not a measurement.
{"formula": "In7Te10", "space_group": "R32", "property": "band gap", "method": {"name": "HSE06, without phonons or spin–orbit coupling, but for the values that name the coupling", "program": "dft", "known_error": "In our tests on 150 semiconductors to which it gave 1 to 4 eV, HSE06 missed the measured gap by 0.3 eV on average, and was up to about 1 eV too narrow in ionic ones."}, "notes": ["HSE06's band edges were sought on its k-mesh, at points where the ground state's bands lie at or near their edges, and where its own levels pointed to a narrower gap. So a place that symmetry doesn't fix is usually taken from those bands, and is only rough.", "The change that spin–orbit coupling makes to the gap is from HSE06 made self-consistent with it.", "In our tests on 16 gaps under 4 eV, HSE06 with the coupling was 0.2 eV narrower than measured on average, and it can be 1 eV narrower in an ionic crystal.", "Coordinates of k are in the reciprocal axes of the conventional cell."], "caution": "The crystal's structure or ground state is in some doubt; see the notes after the results.", "values": {"band_gap_eV": 1.72, "gap_type": "indirect, but nearly direct", "valence_top_at": "near k = (0.33, 0, 0)", "conduction_bottom_at": "Γ", "least_direct_gap_eV": 1.73, "least_direct_gap_at": "Γ", "band_gap_with_spin_orbit_eV": 1.56, "gap_type_with_spin_orbit": "direct, or nearly so", "least_direct_gap_with_spin_orbit_eV": 1.56}, "structure": {"cell": {"a": 14.998, "c": 19.016}, "sites": [["In", "6c", 0, 0, 0.073], ["In", "18f", -0.001, 0.5789, 0.2512], ["In", "18f", 0.0833, 0.8884, 0.2699], ["Te", "6c", 0, 0, 0.3362], ["Te", "9d", 0.402, 0, 0], ["Te", "9e", 0.8366, 0, 0.5], ["Te", "18f", 0.0297, 0.5642, 0.398], ["Te", "18f", 0.0444, 0.1933, 0.1299]], "relaxed_in": "r²SCAN+rVV10", "starting_structure": "a measured one from the Crystallography Open Database"}, "ground_state": {"method": "r²SCAN+rVV10", "program": "dft", "energy_above_hull_meV_per_atom": 0, "band_gap_eV": 1.35, "band_gap_with_spin_orbit_eV": 1.24, "magnetic_order": "none"}, "notes_on_the_results": {"notes": ["At their nearest, the two edges' k-points lie 0.16 Å⁻¹ apart.", "The remaining notes are on the crystal's structure and ground state.", "The ground state's band edges weren't searched for again with spin–orbit coupling, so its gap with that may be too wide."]}, "run_times": {"this_property": ["HSE06 single point with band energies, 2 runs (34 atoms, 4 k-points): 35 s (bands at 1 k-point) and 74 s (bands at 3 k-points) on 32 vCPUs (AMD EPYC).", "HSE06+SOC single point with band energies (34 atoms, 4 k-points, bands at 1 k-point): 8.5 min on 16 vCPUs (AMD EPYC).", "Together these used 3.2 vCPU-hours."]}}